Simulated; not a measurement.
{"material": "amorphous Ta₅₁Nb₄₀Bi₉ oxide", "family": "optical oxide films and glasses", "design": {"base": "Ta", "second": "Nb", "second_percent": 40, "third": "Bi", "third_percent": 9, "fourth": null, "fourth_percent": 0}, "nominal_atomic_percent": {"Bi": 2.64, "Nb": 11.73, "O": 70.67, "Ta": 14.96}, "method": "One cell of this glass, which learned potentials quenched from the melt and DFT then relaxed. One cell's values scatter about the glass's. Springs kept the hot anions from pairing. So fast a quench leaves more disorder than a real glass has, and the composition may really crystallise or unmix. VASP then calculated the cells in r²SCAN+rVV10 at one k-point, without spin. A cell counts as relaxed if no force is over 0.15 eV/Å. A learned potential proposes how the ions follow a strain or a field, and directions in which it slides are pinned. That can leave one cell's modulus a fifth too high. The moduli are Voigt's averages, an upper bound. Neighbours are counted within 1.32 times the cation's usual distance to its three nearest anions, and their means are over the cations. The mean bond length averages each kind of bond's median. The formation energy is from the elements' crystals and molecules, whose runs had their own cutoff and k-meshes, with no correction. The electrons' responses are plain r²SCAN's. The spectrum is of independent electrons on a finer mesh, with the empty bands raised by HSE06's shift. Tauc's line is fitted where α is 30,000 to 200,000 per cm, and no gap is given where it ends well below the cells' lowest transitions. The index is at 633 nm, from ε∞ in a finite field, with that spectrum's dispersion.", "check_against_measurements": {"summary": "Against measurements on dense films and bulk glasses of oxides and oxynitrides, this method's mean error, and its root-mean-square error in a change, were: density 1% low and 5% (45 cases); Young's modulus 18% low and 21% (29 cases); index 1% high and 3% (34 cases); dielectric constant κ 3% low and 37% (76 cases); Tauc gap 13% low and 23% (31 cases, and 1 with no value). Over amorphous materials of all sorts, they were 1% high and 2% for 50 bond lengths, and 1% high and 13% for 53 coordination numbers. No formation energy or thermal conductivity was compared.", "properties": {"density": {"bar": "met", "least_change_taken_as_resolved": "12%"}, "Young's modulus": {"bar": "missed, with an error in a change of 21% (23% among films), against a bar of 11% and 64% for predicting no change", "least_change_taken_as_resolved": "26%"}, "refractive index": {"bar": "missed, with an error in a change of 4.1% among films, against a bar of 3.5% and 19% for predicting no change", "least_change_taken_as_resolved": "7%"}, "dielectric constant κ": {"bar": "missed, with an error in a change of 37% (45% among films), against a bar of 15% and 90% for predicting no change", "least_change_taken_as_resolved": "57%"}, "Tauc gap": {"bar": "missed, with an error in a change of 23%, against a bar of 9% and 39% for predicting no change", "least_change_taken_as_resolved": "26%"}, "mean bond length": {"bar": "missed, with an error in a change of 2.7% among films, against a bar of 2% and 22% for predicting no change", "least_change_taken_as_resolved": "4%"}, "mean coordination number": {"bar": "missed, with an error in a change of 13% (15% among films), against a bar of 10% and 69% for predicting no change", "least_change_taken_as_resolved": "17%"}}}, "atoms_in_the_cell": {"Bi": 3, "Nb": 12, "O": 72, "Ta": 15}, "density_g_per_cm3": 6.094, "youngs_modulus_gpa": 62.184, "mean_coordination": 5.567, "mean_bond_length_angstrom": 1.986, "formation_energy_ev_per_atom": -2.818, "bulk_modulus_gpa": 39.288, "shear_modulus_gpa": 25.151, "failures": [], "structure_from_the_learned_potential": {"cubic_cell_side_angstrom": 11.65, "positions_angstrom": {"Bi": [[3.056, 3.877, 0.33], [10.493, 3.055, 6.155], [2.44, 4.475, 6.37]], "Nb": [[9.868, 5.82, 9.072], [5.771, 5.559, 1.634], [7.422, 1.892, 8.081], [9.077, 3.992, 2.542], [11.268, 5.346, 0.971], [7.163, 2.92, 4.961], [10.687, 8.077, 11.191], [3.678, 0.461, 1.705], [5.929, 11.212, 5.927], [11.461, 6.681, 6.44], [6.435, 8.012, 7.045], [6.2, 4.972, 8.008]], "O": [[11.189, 3.427, 1.715], [0.446, 2.382, 11.032], [7.838, 10.842, 5.701], [5.2, 7.78, 5.629], [9.61, 4.066, 9.685], [4.016, 0.015, 6.177], [2.801, 1.428, 9.59], [7.509, 5.004, 2.319], [1.656, 7.198, 6.904], [0.911, 11.503, 9.426], [11.151, 5.851, 10.772], [0.359, 5.165, 5.534], [4.739, 11.177, 10.468], [1.326, 0.47, 6.841], [6.543, 3.438, 6.899], [6.15, 0.721, 7.672], [10.021, 10.158, 3.643], [2.725, 2.034, 1.276], [10.846, 1.597, 4.643], [2.864, 6.914, 9.474], [9.852, 9.699, 11.522], [10.072, 0.646, 11.32], [9.968, 10.566, 8.85], [7.84, 5.608, 9.045], [8.241, 8.432, 6.728], [4.573, 5.2, 6.854], [5.497, 10.279, 4.317], [9.335, 7.433, 10.04], [11.495, 6.921, 8.452], [6.788, 5.637, 11.514], [5.993, 4.31, 4.546], [0.635, 8.498, 10.343], [5.447, 6.63, 3.122], [3.292, 0.396, 3.462], [7.843, 8.841, 3.937], [4.313, 6.198, 0.327], [9.302, 4.564, 0.491], [9.226, 2.035, 1.696], [2.518, 2.517, 5.335], [1.231, 3.469, 8.304], [5.343, 1.429, 1.536], [7.349, 2.551, 3.07], [4.697, 4.105, 1.77], [1.455, 5.078, 1.072], [11.044, 7.299, 1.208], [9.027, 3.724, 4.543], [7.518, 11.469, 2.674], [5.847, 9.792, 7.22], [3.326, 5.564, 4.649], [8.559, 2.092, 6.508], [4.932, 4.98, 9.488], [10.537, 8.011, 5.511], [10.5, 10.871, 6.007], [7.26, 2.845, 0.163], [6.223, 1.35, 5.091], [2.533, 11.164, 0.315], [7.405, 0.01, 0.104], [5.774, 7.178, 8.61], [1.231, 11.063, 4.477], [6.909, 8.97, 1.17], [7.415, 9.87, 10.07], [10.233, 5.41, 2.74], [2.788, 9.594, 9.107], [6.831, 6.064, 6.491], [0.606, 9.488, 7.644], [5.049, 10.553, 1.507], [6.907, 3.317, 9.307], [8.384, 0.958, 9.333], [5.071, 8.492, 10.78], [11.636, 0.475, 2.157], [11.012, 1.461, 8.155], [9.955, 5.546, 7.174]], "Ta": [[2.509, 0.673, 5.379], [6.665, 9.872, 2.831], [8.924, 11.026, 10.371], [11.202, 11.561, 3.965], [10.995, 1.702, 0.894], [4.553, 6.738, 10.185], [7.208, 1.409, 1.441], [9.106, 9.457, 5.273], [1.548, 8.16, 8.64], [11.403, 11.169, 7.709], [6.007, 9.994, 11.368], [7.905, 4.296, 10.788], [5.067, 5.953, 5.017], [2.845, 11.225, 10.121], [0.923, 1.943, 9.249]]}}, "structure_relaxed_by_dft": {"cubic_cell_side_angstrom": 11.518, "positions_angstrom": {"Bi": [[3.153, 3.802, 0.288], [10.421, 3.015, 6.148], [2.412, 4.482, 6.23]], "Nb": [[9.773, 5.754, 8.958], [5.782, 5.528, 1.663], [7.316, 1.871, 8.021], [9.077, 3.909, 2.551], [11.222, 5.263, 0.952], [7.076, 2.904, 4.936], [10.6, 7.975, 11.076], [3.591, 0.408, 1.663], [5.803, 11.086, 5.878], [11.301, 6.592, 6.283], [6.417, 7.962, 7.078], [6.082, 4.93, 7.964]], "O": [[11.102, 3.369, 1.77], [0.462, 2.446, 10.883], [7.688, 10.728, 5.625], [5.139, 7.784, 5.673], [9.51, 3.969, 9.534], [3.879, 11.495, 6.192], [2.772, 1.47, 9.435], [7.494, 4.932, 2.28], [1.65, 7.043, 6.778], [0.901, 11.385, 9.284], [11.087, 5.791, 10.604], [0.338, 5.073, 5.375], [4.716, 11.142, 10.375], [1.227, 0.647, 6.784], [6.462, 3.427, 6.833], [6.0, 0.755, 7.621], [9.831, 10.072, 3.539], [2.656, 1.987, 1.248], [10.782, 1.615, 4.541], [2.73, 6.797, 9.405], [9.708, 9.546, 11.472], [10.047, 0.581, 11.165], [9.861, 10.369, 8.742], [7.762, 5.545, 8.942], [8.212, 8.401, 6.753], [4.527, 5.187, 6.792], [5.334, 10.114, 4.309], [9.225, 7.344, 9.93], [11.305, 6.934, 8.272], [6.725, 5.585, 11.388], [5.979, 4.338, 4.487], [0.611, 8.49, 10.16], [5.485, 6.7, 3.108], [3.215, 0.358, 3.425], [7.685, 8.65, 3.93], [4.254, 6.134, 0.389], [9.28, 4.486, 0.475], [9.183, 1.926, 1.687], [2.563, 2.532, 5.203], [1.085, 3.491, 8.111], [5.259, 1.364, 1.495], [7.297, 2.5, 3.043], [4.713, 4.06, 1.814], [1.527, 4.99, 1.019], [11.027, 7.194, 1.212], [8.941, 3.698, 4.526], [7.353, 11.263, 2.679], [5.789, 9.727, 7.237], [3.33, 5.587, 4.558], [8.44, 2.05, 6.433], [4.792, 4.884, 9.424], [10.399, 7.916, 5.337], [10.33, 10.771, 5.907], [7.212, 2.767, 0.173], [6.062, 1.363, 5.052], [2.46, 10.993, 0.262], [7.357, 11.462, 0.117], [5.69, 7.083, 8.604], [1.198, 10.864, 4.503], [6.803, 8.786, 1.134], [7.314, 9.672, 9.911], [10.19, 5.354, 2.743], [2.809, 9.491, 8.927], [6.782, 6.063, 6.431], [0.661, 9.418, 7.415], [4.943, 10.357, 1.514], [6.769, 3.294, 9.237], [8.267, 0.916, 9.26], [4.864, 8.449, 10.664], [0.111, 0.415, 2.109], [10.775, 1.455, 8.095], [9.851, 5.435, 7.049]], "Ta": [[2.453, 0.692, 5.311], [6.482, 9.661, 2.813], [8.822, 10.849, 10.273], [11.076, 11.415, 3.909], [10.951, 1.649, 0.875], [4.429, 6.666, 10.11], [7.135, 1.35, 1.474], [8.975, 9.346, 5.179], [1.533, 8.085, 8.476], [11.248, 11.049, 7.604], [5.937, 9.864, 11.227], [7.848, 4.226, 10.683], [5.069, 5.997, 4.967], [2.837, 11.119, 9.951], [0.884, 1.962, 9.09]]}}, "run_times": ["melt and quench on the learned potential PET-MAD-S 1.6 (with VASP's single points, to correct its pressure), 6 runs (102 to 103 atoms): 4,488 to 7,543 s each on 4 vCPUs (AMD EPYC, Intel Xeon).", "r²SCAN+rVV10 relaxation in VASP, 6 runs (102 to 103 atoms): 496 to 1,400 s each on 16 vCPUs (AMD EPYC, Intel Xeon).", "r²SCAN response to a field in VASP, 4 runs (102 to 103 atoms): 3,096 to 4,299 s each on 16 vCPUs (AMD EPYC).", "r²SCAN response to a field in VASP (again, by damped steps, as the Born charges had missed their sum rule) (102 atoms): 2,459 s on 16 vCPUs (Intel Xeon).", "r²SCAN+rVV10 force constants in VASP, 4 runs (102 to 103 atoms): 548 to 1,345 s each on 16 vCPUs (AMD EPYC, Intel Xeon).", "r²SCAN+rVV10 elastic constants in VASP, 6 runs (102 to 103 atoms): 1,504 to 2,594 s each on 16 vCPUs (AMD EPYC, Intel Xeon).", "HSE06 levels in VASP, 4 runs (102 to 103 atoms): 269 to 387 s each on 16 vCPUs (AMD EPYC, Intel Xeon).", "r²SCAN optical spectrum in VASP, 4 runs (102 to 103 atoms): 735 to 1,758 s each on 16 vCPUs (AMD EPYC, Intel Xeon)."]}